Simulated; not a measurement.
{"formula": "Cu8Ag", "space_group": "Immm", "property": "optical response and colour of a metal", "method": {"name": "r²SCAN", "program": "dft", "known_error": "In our tests on 21 metals, its reflectance near 633 nm missed the measured one by 4 percentage points in the median, but by 19 to 28 in copper, TiN and AuAl₂, and in an earlier test by 38 in VN."}, "notes": ["The spectrum is that of independent particles, without local fields or spin–orbit coupling. The free electrons' damping isn't calculated, but taken as 0.1 eV. The transitions between bands are smeared by 0.1 eV, and their lifetimes, which would smooth peaks and dips, are left out.", "A reflectance is a flat surface's at normal incidence, and the colour is that of its mirror reflection in daylight. They and ε are means over polarisations. The film is free-standing and has that mean ε, and the sunlight is AM1.5G. The sphere is far smaller than the wavelength, and a value for a range is a mean over photon energy.", "r²SCAN puts the filled d bands of Cu too high, so any transitions from them begin too low, in a true metal by some tenths of an eV.", "The lowest plasmon is taken as the first energy at which ε₁ rises through zero with an ε₂ under 2, or under 5 if that zero is sharp."], "values": {"unscreened_plasma_energy_of_free_electrons_eV": 8.61, "least_unscreened_plasma_energy_over_polarisations_eV": 8.29, "polarisation_of_plasmon_and_onset": "none, as they are those of the mean ε", "lowest_plasmon_eV": null, "interband_onset_eV": null, "reflectance_percent": {"450 nm": 57, "550 nm": 67, "633 nm": 72, "650 nm": 74}, "permittivity_at_633_nm": {"ε1": -11, "ε2": 7.8}, "interband_ε2": {"0.5 eV": 26, "0.75 eV": 5.7, "1 eV": 2.2, "1.25 eV": 1.1, "1.5 eV": 0.75, "2 eV": 7.2, "3 eV": 6.4, "5 eV": 6.3}, "plasmonic_quality_−ε1/ε2_at_633_nm": 1.4, "colour_CIELAB": {"L*": 85, "a*": 1, "b*": 8, "C*": 8}, "sunlight_absorbed_by_an_opaque_piece_percent": 19, "daylight_through_a_10_nm_film_percent": 41, "width_of_hyperbolic_range_eV": 0.0, "absorption_of_a_small_sphere_in_water_um2_per_um3": {"400 to 700 nm": 29, "700 to 1350 nm": 1.1}, "mean_interband_ε2_from_800_to_2500_nm": 4.6}, "structure": {"cell": {"a": 2.611, "b": 3.518, "c": 23.786}, "sites": [["Cu", "4i", 0, 0, 0.117], ["Cu", "4i", 0, 0, 0.2234], ["Cu", "4i", 0, 0, 0.3295], ["Cu", "4i", 0, 0, 0.4348], ["Ag", "2a", 0, 0, 0]], "relaxed_in": "r²SCAN", "starting_structure": "a calculated one from the Open Quantum Materials Database"}, "ground_state": {"method": "r²SCAN", "program": "dft", "energy_above_hull_meV_per_atom": 45, "magnetic_order": "none"}, "notes_on_the_results": {"notes": ["The free electrons' plasma energy is 8.61 eV (8.6 along a, 9.0 along b and 8.3 along c). The mean ε₁ first rises through zero at 9.06 eV, but with an ε₂ of 2.2 that is too damped to count as a plasmon. With such a loss a zero counts only if its width is under a fifth of its energy, and this one's width is more than that energy. The mean ε has no plasmon up to 22 eV.", "Up to 8 eV, the mean ε₂ of the transitions between bands has a local peak of 7.6 at 2.2 eV. It is already over 1 at 0.3 eV, the lowest energy that is looked at, so no onset is given. But it falls under 1 higher up. Counting only energies below 5 eV, it stays there longest from 1.30 eV, and that stretch ends at 1.60 eV.", "At 633 nm, depending on the polarisation, it reflects 73% along a, 71% along b and 73% along c, a contrast of 2 points.", "The absorption of a small sphere of it in water has no strong, clear peak between 0.5 and 5 eV, but rises to 77 μm² per μm³ by 5 eV. The sphere's plasmon needs ε₁ near −3.5 and a small ε₂."]}, "run_times": {"this_property": ["r²SCAN single point with independent-particle optics (9 atoms, 576 k-points, 288-point k-mesh for the optics, 126 bands, k·p interpolation between the k-points): 88 s on 4 vCPUs (AMD EPYC)."]}}